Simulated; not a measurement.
{"formula": "LaScPd3", "space_group": "P2_1/c", "property": "plasma frequency and Fermi velocity", "method": {"name": "r²SCAN", "program": "The DFT code and BoltzTraP2 26.3.1", "known_error": "In our tests on 28 metals, its plasma frequencies missed the measured ones by 13% in the median and were mostly too high, most of all in the magnets Fe and FeSn, at 1.7 and 2.6 times the measured."}, "notes": ["BoltzTraP2 interpolated the bands from 2937 irreducible k-points. The sums over the Fermi surface are at 300 K, without spin–orbit coupling. The plasma frequency is Drude's, unscreened. All electrons are taken to have one mean free path λ, which isn't calculated. Correlations that make electrons heavier are left out."], "values": {"plasma_frequency_eV": 1.91, "rms_fermi_velocity_1e5_m_per_s": 2.35, "resistivity_times_mean_free_path_1e-16_ohm_m2": 34.9, "lowest_plasma_frequency_eV": 1.64, "highest_plasma_frequency_eV": 2.2, "resistivity_times_mean_free_path_along_best_axis_1e-16_ohm_m2": 28.7, "resistivity_times_mean_free_path_along_worst_axis_1e-16_ohm_m2": 43.7}, "structure": {"cell": {"a": 9.848, "b": 5.61, "c": 7.268, "beta": 94.8}, "sites": [["La", "4e", 0.1318, 0.1301, 0.1993], ["Sc", "4e", 0.445, 0.6499, 0.6733], ["Pd", "4e", 0.113, 0.6478, 0.0468], ["Pd", "4e", 0.2872, 0.5664, 0.3648], ["Pd", "4e", 0.3701, 0.1004, 0.511]], "relaxed_in": "r²SCAN", "starting_structure": "a calculated one from the Alexandria database"}, "ground_state": {"method": "r²SCAN", "program": "dft", "energy_above_hull_meV_per_atom": 61, "magnetic_order": "none"}, "notes_on_the_results": {"notes": ["The plasma frequency is 2.20 eV at 13° from c, 1.86 along b and 1.64 at 13° from the normal to the bc plane, with a root mean square of 1.91. On their own k-mesh, these sums have 0.51 states per eV and atom at the Fermi level.", "The resistivity times λ is 28.7 × 10⁻¹⁶ Ω m² at 18° from c, 35.4 along b and 43.7 at 18° from the normal to the bc plane, with a harmonic mean of 34.9."]}, "run_times": {"this_property": ["r²SCAN single point with band energies, 15 runs (20 atoms, 120 k-points): from 23 s (bands at 148 k-points) to 2.0 min (bands at 489 k-points) on 16 vCPUs, summing to 16 min.", "BoltzTraP2, band interpolation and Boltzmann transport, 5 runs (20 atoms): from 3 s (8 bands, 60 irreducible k-points) to 68 s (9 bands, 2,937 irreducible k-points) on 4 vCPUs (AMD EPYC), summing to 89 s.", "Together these used 4.3 vCPU-hours."]}}